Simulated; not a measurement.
{"series": "dissociative adsorption, as the crystal changes (reaction: Si₃H₈(g) → Si₂H₅* + SiH₃*; face: (110); cover of the other sites: H; site: two bonded surface atoms)", "what_changes": "the crystal", "about": "These values are gathered from the members' own records, and the series may have further members that aren't given here. A pair of members is compared in the methods that have both. The methods disagree on it if two put it in opposite orders, each by more than any stated margin, and it's otherwise too close to tell if one is within that margin. Signs are counted likewise. A percentage is null where the mean size is within the margin. Agreement between methods doesn't show that they're right.", "quantities": [{"quantity": "the barrier from the lowest earlier minimum on the surface to the saddle, in eV", "methods_and_checks": ["Plane-wave PAW DFT on slabs in the DFT code, with no zero-point terms. A learned potential proposed the structures, r²SCAN+rVV10 converged them, and any other method is a single point on those. This sort of step missed our check against measurements. Against 3 measured activation energies of hydrides' and HCl's sticking on Si(001) and Ge(001), with zero-point terms added and the lowest of our mechanisms for each, r²SCAN+rVV10 was off by 0.33 eV on average (98% of their mean size), and too low in each. On the same structures the error was 0.26 eV (77%) in HSE06-D3(BJ), 0.21 eV (62%) in rev-vdW-DF2, 0.19 eV (57%) in RPBE. An apparent activation energy of sticking is only a rough measure of the saddle's energy from the gas. RPBE has no dispersion term, so can put a state that dispersion binds, as it does a large adsorbed molecule, far too high. The methods' agreement is therefore also counted without it. A value “on a cluster” is a hybrid's on the slab, corrected to the named method on a cluster that is cut from it, and so isn't independent of that hybrid's."], "members": [{"member": "Ge, at two bonded surface atoms (bare Ge and bare Ge)", "r²SCAN+rVV10": 0.81, "HSE06-D3(BJ)": 0.81, "rev-vdW-DF2": 0.93, "RPBE": 0.96, "ωB97M-V on a cluster": 0.98}, {"member": "Si, at two bonded surface atoms (bare Si and bare Si)", "note": "Its own record lists a doubt.", "r²SCAN+rVV10": 0.41, "CCSD(T) on a cluster": 0.59, "HSE06-D3(BJ)": 0.43, "rev-vdW-DF2": 0.44, "RPBE": 0.47, "ωB97M-V on a cluster": 0.6}], "agreement": {"margin": 0.03, "all methods but RPBE and ωB97M-V on a cluster and CCSD(T) on a cluster": {"on_each_member's_sign": {"agree": 2, "disagree": 0}, "on_each_pair's_order": {"agree": 1, "disagree": 0}}, "all methods": {"on_each_member's_sign": {"agree": 2, "disagree": 0}, "on_each_pair's_order": {"agree": 1, "disagree": 0}}, "HSE06-D3(BJ) against r²SCAN+rVV10": {"on_each_member's_sign": {"agree": 2, "disagree": 0}, "on_each_pair's_order": {"agree": 1, "disagree": 0}, "mean_difference": 0.01, "mean_absolute_difference_as_percent_of_the_mean_size": 1.6, "mean_absolute_difference_in_changes_between_members_as_percent_of_their_mean_size": 5.0}, "rev-vdW-DF2 against r²SCAN+rVV10": {"on_each_member's_sign": {"agree": 2, "disagree": 0}, "on_each_pair's_order": {"agree": 1, "disagree": 0}, "mean_difference": 0.075, "mean_absolute_difference_as_percent_of_the_mean_size": 12.3, "mean_absolute_difference_in_changes_between_members_as_percent_of_their_mean_size": 22.5}, "RPBE against r²SCAN+rVV10": {"on_each_member's_sign": {"agree": 2, "disagree": 0}, "on_each_pair's_order": {"agree": 1, "disagree": 0}, "mean_difference": 0.105, "mean_absolute_difference_as_percent_of_the_mean_size": 17.2, "mean_absolute_difference_in_changes_between_members_as_percent_of_their_mean_size": 22.5}, "ωB97M-V on a cluster against r²SCAN+rVV10": {"on_each_member's_sign": {"agree": 2, "disagree": 0}, "on_each_pair's_order": {"agree": 1, "disagree": 0}, "mean_difference": 0.18, "mean_absolute_difference_as_percent_of_the_mean_size": 29.5, "mean_absolute_difference_in_changes_between_members_as_percent_of_their_mean_size": 5.0}}}, {"quantity": "the largest rise on the whole way from the reactants to the products, any desorption included, in eV", "methods_and_checks": ["Plane-wave PAW DFT on slabs in the DFT code, with no zero-point terms. A learned potential proposed the structures, r²SCAN+rVV10 converged them, and any other method is a single point on those. This sort of step missed our check against measurements. Against 3 measured activation energies of hydrides' and HCl's sticking on Si(001) and Ge(001), with zero-point terms added and the lowest of our mechanisms for each, r²SCAN+rVV10 was off by 0.33 eV on average (98% of their mean size), and too low in each. On the same structures the error was 0.26 eV (77%) in HSE06-D3(BJ), 0.21 eV (62%) in rev-vdW-DF2, 0.19 eV (57%) in RPBE. An apparent activation energy of sticking is only a rough measure of the saddle's energy from the gas. RPBE has no dispersion term, so can put a state that dispersion binds, as it does a large adsorbed molecule, far too high. The methods' agreement is therefore also counted without it. A value “on a cluster” is a hybrid's on the slab, corrected to the named method on a cluster that is cut from it, and so isn't independent of that hybrid's."], "members": [{"member": "Ge, at two bonded surface atoms (bare Ge and bare Ge)", "r²SCAN+rVV10": 0.81, "HSE06-D3(BJ)": 0.81, "rev-vdW-DF2": 0.93, "RPBE": 1.28, "ωB97M-V on a cluster": 0.98}, {"member": "Si, at two bonded surface atoms (bare Si and bare Si)", "note": "Its own record lists a doubt.", "r²SCAN+rVV10": 0.41, "CCSD(T) on a cluster": 0.59, "HSE06-D3(BJ)": 0.43, "rev-vdW-DF2": 0.44, "RPBE": 0.71, "ωB97M-V on a cluster": 0.6}], "agreement": {"margin": 0.03, "all methods but RPBE and ωB97M-V on a cluster and CCSD(T) on a cluster": {"on_each_member's_sign": {"agree": 2, "disagree": 0}, "on_each_pair's_order": {"agree": 1, "disagree": 0}}, "all methods": {"on_each_member's_sign": {"agree": 2, "disagree": 0}, "on_each_pair's_order": {"agree": 1, "disagree": 0}}, "HSE06-D3(BJ) against r²SCAN+rVV10": {"on_each_member's_sign": {"agree": 2, "disagree": 0}, "on_each_pair's_order": {"agree": 1, "disagree": 0}, "mean_difference": 0.01, "mean_absolute_difference_as_percent_of_the_mean_size": 1.6, "mean_absolute_difference_in_changes_between_members_as_percent_of_their_mean_size": 5.0}, "rev-vdW-DF2 against r²SCAN+rVV10": {"on_each_member's_sign": {"agree": 2, "disagree": 0}, "on_each_pair's_order": {"agree": 1, "disagree": 0}, "mean_difference": 0.075, "mean_absolute_difference_as_percent_of_the_mean_size": 12.3, "mean_absolute_difference_in_changes_between_members_as_percent_of_their_mean_size": 22.5}, "RPBE against r²SCAN+rVV10": {"on_each_member's_sign": {"agree": 2, "disagree": 0}, "on_each_pair's_order": {"agree": 1, "disagree": 0}, "mean_difference": 0.385, "mean_absolute_difference_as_percent_of_the_mean_size": 63.1, "mean_absolute_difference_in_changes_between_members_as_percent_of_their_mean_size": 42.5}, "ωB97M-V on a cluster against r²SCAN+rVV10": {"on_each_member's_sign": {"agree": 2, "disagree": 0}, "on_each_pair's_order": {"agree": 1, "disagree": 0}, "mean_difference": 0.18, "mean_absolute_difference_as_percent_of_the_mean_size": 29.5, "mean_absolute_difference_in_changes_between_members_as_percent_of_their_mean_size": 5.0}}}, {"quantity": "the saddle's energy from the gas, in eV", "methods_and_checks": ["Plane-wave PAW DFT on slabs in the DFT code, with no zero-point terms. A learned potential proposed the structures, r²SCAN+rVV10 converged them, and any other method is a single point on those. This sort of step missed our check against measurements. Against 3 measured activation energies of hydrides' and HCl's sticking on Si(001) and Ge(001), with zero-point terms added and the lowest of our mechanisms for each, r²SCAN+rVV10 was off by 0.33 eV on average (98% of their mean size), and too low in each. On the same structures the error was 0.26 eV (77%) in HSE06-D3(BJ), 0.21 eV (62%) in rev-vdW-DF2, 0.19 eV (57%) in RPBE. An apparent activation energy of sticking is only a rough measure of the saddle's energy from the gas. RPBE has no dispersion term, so can put a state that dispersion binds, as it does a large adsorbed molecule, far too high. The methods' agreement is therefore also counted without it. A value “on a cluster” is a hybrid's on the slab, corrected to the named method on a cluster that is cut from it, and so isn't independent of that hybrid's."], "members": [{"member": "Ge, at two bonded surface atoms (bare Ge and bare Ge)", "r²SCAN+rVV10": 0.27, "HSE06-D3(BJ)": 0.04, "rev-vdW-DF2": 0.45, "RPBE": 1.28, "ωB97M-V on a cluster": 0.3}, {"member": "Si, at two bonded surface atoms (bare Si and bare Si)", "note": "Its own record lists a doubt.", "r²SCAN+rVV10": -0.21, "CCSD(T) on a cluster": -0.07, "HSE06-D3(BJ)": -0.41, "rev-vdW-DF2": -0.16, "RPBE": 0.71, "ωB97M-V on a cluster": -0.12}], "agreement": {"margin": 0.03, "all methods but RPBE and ωB97M-V on a cluster and CCSD(T) on a cluster": {"on_each_member's_sign": {"agree": 2, "disagree": 0}, "on_each_pair's_order": {"agree": 1, "disagree": 0}}, "all methods": {"on_each_member's_sign": {"agree": 1, "disagree": 1}, "on_each_pair's_order": {"agree": 1, "disagree": 0}}, "HSE06-D3(BJ) against r²SCAN+rVV10": {"on_each_member's_sign": {"agree": 2, "disagree": 0}, "on_each_pair's_order": {"agree": 1, "disagree": 0}, "mean_difference": -0.215, "mean_absolute_difference_as_percent_of_the_mean_size": 89.6, "mean_absolute_difference_in_changes_between_members_as_percent_of_their_mean_size": 6.3}, "rev-vdW-DF2 against r²SCAN+rVV10": {"on_each_member's_sign": {"agree": 2, "disagree": 0}, "on_each_pair's_order": {"agree": 1, "disagree": 0}, "mean_difference": 0.115, "mean_absolute_difference_as_percent_of_the_mean_size": 47.9, "mean_absolute_difference_in_changes_between_members_as_percent_of_their_mean_size": 27.1}, "RPBE against r²SCAN+rVV10": {"on_each_member's_sign": {"agree": 1, "disagree": 1}, "on_each_pair's_order": {"agree": 1, "disagree": 0}, "mean_difference": 0.965, "mean_absolute_difference_as_percent_of_the_mean_size": 402.1, "mean_absolute_difference_in_changes_between_members_as_percent_of_their_mean_size": 18.8}, "ωB97M-V on a cluster against r²SCAN+rVV10": {"on_each_member's_sign": {"agree": 2, "disagree": 0}, "on_each_pair's_order": {"agree": 1, "disagree": 0}, "mean_difference": 0.06, "mean_absolute_difference_as_percent_of_the_mean_size": 25.0, "mean_absolute_difference_in_changes_between_members_as_percent_of_their_mean_size": 12.5}}}, {"quantity": "the adsorption energy, in eV", "methods_and_checks": ["Plane-wave PAW DFT on slabs in the DFT code, with no zero-point terms. A learned potential proposed the structures, r²SCAN+rVV10 converged them, and any other method is a single point on those. This sort of step missed our check against measurements. Against 3 measured activation energies of hydrides' and HCl's sticking on Si(001) and Ge(001), with zero-point terms added and the lowest of our mechanisms for each, r²SCAN+rVV10 was off by 0.33 eV on average (98% of their mean size), and too low in each. On the same structures the error was 0.26 eV (77%) in HSE06-D3(BJ), 0.21 eV (62%) in rev-vdW-DF2, 0.19 eV (57%) in RPBE. An apparent activation energy of sticking is only a rough measure of the saddle's energy from the gas. RPBE has no dispersion term, so can put a state that dispersion binds, as it does a large adsorbed molecule, far too high. The methods' agreement is therefore also counted without it. A value “on a cluster” is a hybrid's on the slab, corrected to the named method on a cluster that is cut from it, and so isn't independent of that hybrid's."], "members": [{"member": "Ge, at two bonded surface atoms (bare Ge and bare Ge)", "r²SCAN+rVV10": -0.54, "HSE06-D3(BJ)": -0.77, "rev-vdW-DF2": -0.48, "RPBE": 0.32, "ωB97M-V on a cluster": -0.68}, {"member": "Si, at two bonded surface atoms (bare Si and bare Si)", "note": "Its own record lists a doubt.", "r²SCAN+rVV10": -0.62, "CCSD(T) on a cluster": -0.65, "HSE06-D3(BJ)": -0.84, "rev-vdW-DF2": -0.61, "RPBE": 0.24, "ωB97M-V on a cluster": -0.73}], "agreement": {"margin": 0.03, "all methods but RPBE and ωB97M-V on a cluster and CCSD(T) on a cluster": {"on_each_member's_sign": {"agree": 2, "disagree": 0}, "on_each_pair's_order": {"agree": 1, "disagree": 0}}, "all methods": {"on_each_member's_sign": {"agree": 0, "disagree": 2}, "on_each_pair's_order": {"agree": 1, "disagree": 0}}, "HSE06-D3(BJ) against r²SCAN+rVV10": {"on_each_member's_sign": {"agree": 2, "disagree": 0}, "on_each_pair's_order": {"agree": 1, "disagree": 0}, "mean_difference": -0.225, "mean_absolute_difference_as_percent_of_the_mean_size": 38.8, "mean_absolute_difference_in_changes_between_members_as_percent_of_their_mean_size": 12.5}, "rev-vdW-DF2 against r²SCAN+rVV10": {"on_each_member's_sign": {"agree": 2, "disagree": 0}, "on_each_pair's_order": {"agree": 1, "disagree": 0}, "mean_difference": 0.035, "mean_absolute_difference_as_percent_of_the_mean_size": 6.0, "mean_absolute_difference_in_changes_between_members_as_percent_of_their_mean_size": 62.5}, "RPBE against r²SCAN+rVV10": {"on_each_member's_sign": {"agree": 0, "disagree": 2}, "on_each_pair's_order": {"agree": 1, "disagree": 0}, "mean_difference": 0.86, "mean_absolute_difference_as_percent_of_the_mean_size": 148.3, "mean_absolute_difference_in_changes_between_members_as_percent_of_their_mean_size": 0.0}, "ωB97M-V on a cluster against r²SCAN+rVV10": {"on_each_member's_sign": {"agree": 2, "disagree": 0}, "on_each_pair's_order": {"agree": 1, "disagree": 0}, "mean_difference": -0.125, "mean_absolute_difference_as_percent_of_the_mean_size": 21.6, "mean_absolute_difference_in_changes_between_members_as_percent_of_their_mean_size": 37.5}}}, {"quantity": "the reaction energy, in eV", "methods_and_checks": ["Plane-wave PAW DFT on slabs in the DFT code, with no zero-point terms. A learned potential proposed the structures, r²SCAN+rVV10 converged them, and any other method is a single point on those. This sort of step missed our check against measurements. Against 3 measured activation energies of hydrides' and HCl's sticking on Si(001) and Ge(001), with zero-point terms added and the lowest of our mechanisms for each, r²SCAN+rVV10 was off by 0.33 eV on average (98% of their mean size), and too low in each. On the same structures the error was 0.26 eV (77%) in HSE06-D3(BJ), 0.21 eV (62%) in rev-vdW-DF2, 0.19 eV (57%) in RPBE. An apparent activation energy of sticking is only a rough measure of the saddle's energy from the gas. RPBE has no dispersion term, so can put a state that dispersion binds, as it does a large adsorbed molecule, far too high. The methods' agreement is therefore also counted without it. A value “on a cluster” is a hybrid's on the slab, corrected to the named method on a cluster that is cut from it, and so isn't independent of that hybrid's."], "members": [{"member": "Ge, at two bonded surface atoms (bare Ge and bare Ge)", "r²SCAN+rVV10": -2.06, "HSE06-D3(BJ)": -2.34, "rev-vdW-DF2": -1.65, "RPBE": -0.7}, {"member": "Si, at two bonded surface atoms (bare Si and bare Si)", "note": "Its own record lists a doubt.", "r²SCAN+rVV10": -2.63, "HSE06-D3(BJ)": -2.88, "rev-vdW-DF2": -2.42, "RPBE": -1.4}], "agreement": {"margin": 0.03, "all methods but RPBE": {"on_each_member's_sign": {"agree": 2, "disagree": 0}, "on_each_pair's_order": {"agree": 1, "disagree": 0}}, "all methods": {"on_each_member's_sign": {"agree": 2, "disagree": 0}, "on_each_pair's_order": {"agree": 1, "disagree": 0}}, "HSE06-D3(BJ) against r²SCAN+rVV10": {"on_each_member's_sign": {"agree": 2, "disagree": 0}, "on_each_pair's_order": {"agree": 1, "disagree": 0}, "mean_difference": -0.265, "mean_absolute_difference_as_percent_of_the_mean_size": 11.3, "mean_absolute_difference_in_changes_between_members_as_percent_of_their_mean_size": 5.3}, "rev-vdW-DF2 against r²SCAN+rVV10": {"on_each_member's_sign": {"agree": 2, "disagree": 0}, "on_each_pair's_order": {"agree": 1, "disagree": 0}, "mean_difference": 0.31, "mean_absolute_difference_as_percent_of_the_mean_size": 13.2, "mean_absolute_difference_in_changes_between_members_as_percent_of_their_mean_size": 35.1}, "RPBE against r²SCAN+rVV10": {"on_each_member's_sign": {"agree": 2, "disagree": 0}, "on_each_pair's_order": {"agree": 1, "disagree": 0}, "mean_difference": 1.29, "mean_absolute_difference_as_percent_of_the_mean_size": 55.2, "mean_absolute_difference_in_changes_between_members_as_percent_of_their_mean_size": 22.8}}}]}